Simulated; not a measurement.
{"formula": "SrSbO3", "space_group": "P2_1/c", "property": "spin–orbit splittings at the band edges", "method": {"name": "r²SCAN with spin–orbit coupling", "program": "dft", "known_error": "In our tests on 11 semiconductors with no atom heavier than tellurium, r²SCAN's split-off energies were typically 5% under the measured ones (in Carrier and Wei, arXiv:cond-mat/0403409), while its gaps are usually too narrow, and its spin splittings have had only one test against measurement (Sakano et al., arXiv:1205.3005)."}, "notes": ["The bands, and so the gap, were made self-consistent with spin–orbit coupling, with no atom moved.", "The crystal has an inversion, which with time reversal keeps every level twofold, so no band's spins are split.", "Coordinates of k are in the reciprocal axes of the conventional cell.", "The remaining notes are on the crystal's structure and ground state.", "The gap in r²SCAN is typically 20 to 30% too narrow, by our tests."], "values": {"r²SCAN_gap_without_the_coupling_eV": 1.47, "r²SCAN_gap_with_the_coupling_eV": 1.44, "valence_top_at": "zone-boundary point k = (0.5, 0.5, −0.5)", "conduction_bottom_at": "zone-boundary point k = (0.5, 0, 0)", "valence_spin_splitting_meV": 0, "valence_spin_splitting_coefficient_α_eV_Å": 0, "conduction_spin_splitting_meV": 0, "conduction_spin_splitting_coefficient_α_eV_Å": 0}, "structure": {"cell": {"a": 5.834, "b": 5.922, "c": 10.116, "beta": 125.02}, "sites": [["Sr", "4e", 0.2402, 0.0406, 0.7499], ["Sb", "2a", 0, 0, 0], ["Sb", "2d", 0.5, 0, 0.5], ["O", "4e", 0.1436, 0.2249, 0.4526], ["O", "4e", 0.2321, 0.6957, 0.4571], ["O", "4e", 0.3188, 0.0269, 0.2338]], "relaxed_in": "r²SCAN", "starting_structure": "a guess, made by putting other elements into another crystal's structure, and relaxing or resizing it with learned potentials"}, "ground_state": {"method": "r²SCAN", "program": "dft", "energy_above_hull_meV_per_atom": 128, "magnetic_order": "none"}, "notes_on_the_results": {"notes": ["Without the coupling, neither edge is a threefold level that lies clear of the other bands, so no split-off energy is given."]}, "run_times": {"this_property": ["r²SCAN+SOC single point with band energies (20 atoms, 36 k-points, with a search for the band edges over many further k-points): 20 s on 16 vCPUs (AMD EPYC)."]}}